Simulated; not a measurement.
{"formula": "Sr2CaSn8", "space_group": "C2/m", "property": "optical response and colour of a metal", "method": {"name": "r²SCAN", "program": "dft", "known_error": "In our tests on 21 metals, its reflectance near 633 nm missed the measured one by 4 percentage points in the median, but by 19 to 28 in copper, TiN and AuAl₂, and in an earlier test by 38 in VN."}, "notes": ["The spectrum is that of independent particles, without local fields or spin–orbit coupling. The free electrons' damping isn't calculated, but taken as 0.1 eV. The transitions between bands are smeared by 0.1 eV, and their lifetimes, which would smooth peaks and dips, are left out.", "A reflectance is a flat surface's at normal incidence, and the colour is that of its mirror reflection in daylight. They and ε are means over polarisations. The film is free-standing and has that mean ε, and the sunlight is AM1.5G. The sphere is far smaller than the wavelength, and a value for a range is a mean over photon energy.", "The lowest plasmon is taken as the first energy at which ε₁ rises through zero with an ε₂ under 2, or under 5 if that zero is sharp. The strongest peak of energy loss can lie far higher. Over 8 eV ε₁ often grazes zero, so the plasmon can be many eV wide, and another zero could have counted. Its energy hasn't been tested against measurement.", "The remaining notes are on the crystal's structure and ground state.", "r²SCAN puts grey tin, the reference for Sn, about 0.1 eV per atom too far below white tin, the metal (against the real difference in Mehl et al., arXiv:2010.07168). So a metal's formation energy can be about 0.1 eV too high for each Sn atom, as our fit to measured intermetallics also finds, with a wide scatter. That changes its energy above the hull only where elemental Sn is a competing phase."], "structure": {"cell": {"a": 17.251, "b": 6.391, "c": 6.312, "beta": 99.4}, "sites": [["Sr", "4i", 0.3282, 0, 0.1709], ["Ca", "2a", 0, 0, 0], ["Sn", "4i", 0.0869, 0, 0.5978], ["Sn", "4i", 0.4784, 0, 0.7512], ["Sn", "8j", 0.1694, 0.2556, 0.3173]], "relaxed_in": "r²SCAN", "starting_structure": "a calculated one from the Alexandria database"}, "values": {"unscreened_plasma_energy_of_free_electrons_eV": 3.16, "least_unscreened_plasma_energy_over_polarisations_eV": 2.73, "polarisation_of_plasmon_and_onset": "in the direction in which the crystal conducts best", "lowest_plasmon_eV": 12.52, "interband_onset_eV": null, "reflectance_percent": {"450 nm": 60, "550 nm": 58, "633 nm": 58, "650 nm": 58}, "permittivity_at_633_nm": {"ε1": -1.7, "ε2": 24}, "interband_ε2": {"0.5 eV": 54, "0.75 eV": 44, "1 eV": 38, "1.25 eV": 30, "1.5 eV": 26, "2 eV": 24, "3 eV": 15, "5 eV": 5.1}, "plasmonic_quality_−ε1/ε2_at_633_nm": 0.07, "colour_CIELAB": {"L*": 81, "a*": 0, "b*": -2, "C*": 2}, "sunlight_absorbed_by_an_opaque_piece_percent": 41, "daylight_through_a_10_nm_film_percent": 20, "width_of_hyperbolic_range_eV": 0.0, "absorption_of_a_small_sphere_in_water_um2_per_um3": {"400 to 700 nm": 12, "700 to 1350 nm": 4.8}, "mean_interband_ε2_from_800_to_2500_nm": 38}, "ground_state": {"method": "r²SCAN", "program": "dft", "energy_above_hull_meV_per_atom": 117, "magnetic_order": "none"}, "notes_on_the_results": {"notes": ["The free electrons' plasma energy is 3.16 eV (3.7 at 32° from c, 3.0 along b and 2.7 at 22° from a). The plasmon is given for light polarised in the direction in which the crystal conducts best. That polarisation's ε₁ first rises through zero at 0.62 eV, but with an ε₂ of 36 that is too damped to count as a plasmon. The lowest zero that is sharp, or has little loss, is the plasmon at 12.52 eV.", "For light polarised in the direction in which the crystal conducts best, the ε₂ of the transitions between bands is already over 1 at 0.3 eV, the lowest energy that is looked at, so no onset is given. A clear window, in which it stays under 1 just above the plasmon, is looked for only where the plasmon lies under 5 eV.", "At 633 nm, by axis, ε is −13 + 30i along b, −1.1 + 21i at 49° from c and 9.3 + 22i at 40° from a. Depending on the polarisation, the reflectance runs from 51 to 69%, a contrast of 18 points.", "The absorption of a small sphere of it in water has no strong, clear peak between 0.5 and 5 eV, but rises to 104 μm² per μm³ by 5 eV. The sphere's plasmon needs ε₁ near −3.5 and a small ε₂.", "From 0.41 eV to 2.92 eV, ε₁ is negative for one polarisation and positive for another. But to count as hyperbolic it has to be larger in size than ε₂ in both, and no such range is 0.05 eV wide. Within that stretch it comes nearest at 1.94 eV, where ε is −13 + 30i along b and 9.7 + 22i at 38° from a."]}, "run_times": {"this_property": ["r²SCAN single point with independent-particle optics (11 atoms, 192 k-points, 180 bands, k·p interpolation between the k-points): 93 s on 16 vCPUs (Intel Xeon)."]}}